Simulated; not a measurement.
{"material": "amorphous SiO₂/largely crystalline HfO₂ with an oxide layer of 75% V and 25% Sn", "family": "dipole layers between amorphous silica and largely crystalline hafnia", "design": {"dopant": "Sn", "codopant": "V", "share": 75}, "added_cations_1e14_per_cm2": {"Sn": 1.81, "V": 5.44}, "method": "Learned potentials made this structure. NEP89 quenched the two films, and PET-MAD relaxed them, and then, with every mass set to 25 u, melted the middle of the stack at 5000 K, held it at 3200 K for 4.5 ps, cooled it to 1400 K in 9 ps and then to 100 K, and relaxed it. r²SCAN at 500 eV (PAW, Γ point, dipole correction) then relaxed it for up to 12 steps, towards 0.12 eV/Å. Atoms tagged 0 stayed where the potentials put them, and those tagged 2 moved as one body. The undoped stacks' and crystalline oxides' values were calculated beforehand in the DFT code, with the same PAW files. A threshold shift is the vacuum step of a blank, which is the same stack with a layer of HfO₂, less this stack's.", "check_against_measurements": "This method missed its check: for six elements, differences between mean shifts were 0.32 V off, where 0.25 was allowed and predicting no change gives 0.44. That supports a large change's direction, and not its size. The other quantities are unchecked. No measured shift was compared for Sn. No measured shift was compared for V.", "limits": "There is no silicon channel, gate metal or fixed charge, and the layer was put at the interface by hand. The potentials have no explicit long-range electrostatics. PET-MAD's energies favour large dipoles more than r²SCAN's do, so it probably exaggerates differences between layers. The slab's free faces can set its gap. The melt's height is fixed by an assumed volume for each oxide, which the added thickness mostly repeats.", "note": "This is one small glass. Its step scatters from glass to glass by 0.6 to 1.2 V, depending on the layer, so only the mean of many is a prediction. A state's shares are as the DFT code divides it among the atoms, and another division would give other shares.", "zero_of_the_shifts": "The blank only adds HfO₂ to HfO₂, which should shift nothing, yet its vacuum step lies 0.26 ± 0.05 V from that of the stack with no layer, for an unknown cause. So the zero of these shifts is unsure by about that much, and those from the blank were mostly more negative than the measured ones. This layer's mean shift is negative from the blank and positive from the stack with no layer, so the calculation doesn't show which way it moves a threshold.", "threshold_shift_of_all_cells_V": {"mean": -0.144, "standard_error": 0.078, "cells": 119, "mean_from_the_stack_with_no_layer": 0.134}, "r2SCAN": {"vacuum_step_hafnia_less_silica_eV": -2.086, "slab_gap_eV": 1.467, "highest_filled_state_shares": {"Si": 0.04, "O": 0.95, "Hf": 0.0, "V": 0.0, "Sn": 0.01}, "lowest_empty_state_shares": {"Si": 0.0, "O": 0.26, "Hf": 0.01, "V": 0.72, "Sn": 0.0}, "threshold_shift_V": 0.577, "largest_force_left_eV_per_angstrom": 0.063, "dopants": {"Sn": {"effective_coordination_number": 3.94, "oxygen_bond_angstrom": 1.943, "share_of_its_oxygens_on_Si": 0.62, "share_of_its_oxygens_on_Hf": 0.12}, "V": {"effective_coordination_number": 3.88, "oxygen_bond_angstrom": 1.722, "share_of_its_oxygens_on_Si": 0.22, "share_of_its_oxygens_on_Hf": 0.52}}, "Si_O_Si_bridges": 42, "oxygens_on_one_Si": 13, "O_O_bonds": 0}, "structure_from_the_learned_potentials": {"cell_angstrom": [10.5, 10.5, 30.0], "elements": "Si O O O O O O Si O Si O O Si O Si Si O O O O O O O Si O Si Si Si O Si O O Si O Si O O O Si Si O O O O O O Si Si O O O O O O Si Si O O O O O Si Si O O O O Si O Si O Si O Hf Hf O Hf Hf Hf O O Hf Hf O O Hf Hf O Hf O O O O O O O Hf O Hf Hf O O O Hf O O O O O O Hf O O Hf O O O Hf O O O Hf O O O Hf O Hf O O O O O O O Hf Hf O Hf Hf O O O O O O O O O V V V O O O O O O Sn V O O V O Sn O O O O O V", "tags": "000101010101000101100110101010011100000101101001111000110010110010111110122221212221221211212122211112212211221111111222222112211121212112212111111111111111111111111111111", "positions_angstrom": [[4.192, 7.309, 6.382], [10.113, 2.678, 7.058], [5.676, 0.878, 5.26], [6.001, 5.27, 12.691], [7.445, 2.252, 6.766], [10.019, 8.02, 15.108], [2.158, 2.069, 6.537], [4.747, 9.564, 11.58], [2.629, 6.923, 6.155], [0.14, 6.803, 14.178], [1.363, 6.406, 8.483], [7.428, 8.565, 14.517], [7.486, 5.762, 8.717], [6.693, 7.176, 8.604], [5.198, 10.013, 6.079], [8.315, 0.327, 9.911], [8.448, 8.192, 6.516], [7.683, 5.223, 10.236], [3.67, 8.709, 12.528], [10.499, 6.681, 6.115], [5.989, 3.708, 5.392], [4.276, 3.721, 11.4], [10.356, 6.403, 10.577], [3.377, 1.341, 7.332], [9.336, 10.266, 11.047], [1.363, 6.176, 6.855], [0.395, 10.086, 10.639], [5.959, 2.256, 6.142], [6.028, 9.92, 12.557], [1.162, 3.162, 7.218], [6.44, 9.789, 7.1], [8.612, 10.406, 16.098], [0.996, 7.237, 9.823], [0.569, 8.802, 9.63], [8.837, 1.728, 7.363], [5.156, 6.067, 6.023], [8.263, 9.516, 8.919], [6.666, 4.734, 7.762], [5.213, 7.354, 9.22], [2.716, 7.387, 12.319], [4.788, 8.552, 5.476], [5.586, 2.083, 12.53], [4.933, 6.037, 10.194], [4.737, 2.256, 7.242], [7.073, 0.865, 10.765], [1.644, 3.34, 8.774], [6.424, 5.077, 6.168], [6.665, 0.927, 12.346], [7.942, 1.369, 13.33], [2.421, 2.291, 11.188], [0.552, 5.655, 15.228], [8.926, 6.031, 8.033], [8.643, 1.626, 8.97], [3.774, 10.405, 6.748], [3.98, 2.091, 11.921], [0.705, 4.126, 15.771], [4.245, 7.67, 7.98], [7.83, 5.786, 5.668], [5.135, 8.633, 10.278], [1.404, 4.589, 6.532], [6.004, 6.007, 15.75], [3.603, 3.105, 15.923], [8.938, 6.659, 6.523], [8.978, 0.225, 6.751], [4.105, 3.753, 17.298], [2.813, 1.052, 8.83], [2.302, 7.3, 10.764], [1.883, 2.0, 9.731], [3.456, 1.522, 16.225], [4.683, 5.236, 11.62], [2.181, 3.628, 15.315], [8.029, 9.513, 7.308], [9.556, 2.026, 19.151], [9.487, 1.495, 24.313], [4.239, 9.328, 23.212], [0.74, 7.889, 24.736], [5.988, 1.493, 24.314], [2.096, 0.391, 17.066], [9.487, 6.744, 24.312], [4.16, 9.612, 21.026], [2.489, 8.212, 22.92], [7.737, 9.331, 23.215], [2.488, 6.741, 24.309], [4.308, 4.39, 21.057], [0.735, 5.449, 24.679], [0.738, 4.078, 23.21], [0.743, 3.326, 19.243], [7.733, 5.451, 24.686], [2.514, 0.607, 20.491], [0.732, 6.88, 20.899], [7.739, 2.643, 24.739], [7.421, 3.949, 14.506], [5.988, 2.964, 22.924], [2.318, 1.942, 18.823], [7.739, 7.893, 24.74], [4.237, 7.89, 24.738], [7.737, 4.081, 23.213], [2.359, 7.482, 19.18], [7.747, 8.483, 19.354], [5.923, 0.597, 20.586], [0.243, 1.27, 16.983], [2.488, 2.961, 22.918], [4.236, 2.64, 24.738], [4.258, 8.472, 19.292], [7.733, 0.202, 24.688], [9.476, 0.242, 22.728], [4.691, 8.203, 16.936], [7.867, 9.586, 21.068], [0.74, 2.64, 24.737], [2.484, 0.237, 22.727], [2.496, 5.867, 20.666], [7.668, 6.919, 20.666], [5.962, 6.991, 18.731], [4.252, 3.238, 19.212], [0.714, 9.538, 20.743], [9.993, 3.3, 14.949], [8.062, 2.268, 17.283], [0.739, 9.328, 23.211], [9.487, 8.216, 22.924], [5.983, 0.241, 22.728], [0.735, 0.199, 24.681], [4.238, 4.079, 23.211], [2.485, 5.487, 22.726], [9.637, 7.523, 19.169], [7.719, 1.666, 20.857], [5.988, 6.742, 24.312], [5.982, 5.49, 22.726], [5.983, 5.684, 20.63], [9.316, 3.548, 12.193], [3.604, 6.053, 12.544], [4.238, 0.199, 24.683], [4.31, 6.934, 20.679], [5.989, 8.214, 22.924], [4.147, 1.698, 20.768], [9.476, 5.491, 22.727], [7.696, 3.137, 19.375], [9.473, 0.611, 20.64], [9.488, 2.966, 22.924], [2.488, 1.492, 24.311], [9.477, 5.814, 20.642], [4.238, 5.448, 24.682], [4.744, 3.656, 14.827], [7.682, 4.365, 21.118], [2.495, 4.504, 19.273], [0.609, 1.007, 9.888], [0.114, 1.452, 13.273], [5.949, 1.946, 19.085], [6.013, 9.576, 19.199], [6.056, 4.416, 19.102], [6.033, 4.705, 14.38], [8.506, 8.741, 15.641], [5.989, 7.213, 16.983], [8.842, 10.215, 18.796], [0.776, 1.605, 20.852], [9.303, 4.537, 19.166], [1.78, 10.117, 15.252], [3.297, 1.717, 13.42], [4.127, 0.509, 11.2], [9.077, 5.401, 11.573], [9.122, 1.013, 17.456], [1.297, 9.833, 11.953], [0.652, 4.379, 21.054], [9.338, 2.468, 13.537], [9.388, 6.311, 13.259], [1.876, 0.417, 13.481], [0.821, 9.237, 18.073], [1.436, 7.319, 13.338], [3.12, 10.059, 18.716], [7.612, 8.049, 17.124], [0.57, 3.968, 17.342], [0.742, 8.276, 19.427]]}, "structure_after_r2SCAN": {"cell_angstrom": [10.5, 10.5, 30.0], "elements": "Si O O O O O O Si O Si O O Si O Si Si O O O O O O O Si O Si Si Si O Si O O Si O Si O O O Si Si O O O O O O Si Si O O O O O O Si Si O O O O O Si Si O O O O Si O Si O Si O Hf Hf O Hf Hf Hf O O Hf Hf O O Hf Hf O Hf O O O O O O O Hf O Hf Hf O O O Hf O O O O O O Hf O O Hf O O O Hf O O O Hf O O O Hf O Hf O O O O O O O Hf Hf O Hf Hf O O O O O O O O O V V V O O O O O O Sn V O O V O Sn O O O O O V", "tags": "000101010101000101100110101010011100000101101001111000110010110010111110122221212221221211212122211112212211221111111222222112211121212112212111111111111111111111111111111", "positions_angstrom": [[4.192, 7.309, 6.382], [10.113, 2.678, 7.058], [5.676, 0.878, 5.26], [5.984, 5.225, 12.507], [7.445, 2.252, 6.766], [10.056, 7.893, 15.06], [2.158, 2.069, 6.537], [4.752, 9.554, 11.562], [2.629, 6.923, 6.155], [0.194, 6.733, 14.074], [1.363, 6.406, 8.483], [7.609, 8.431, 14.061], [7.486, 5.762, 8.717], [6.693, 7.176, 8.604], [5.198, 10.013, 6.079], [8.307, 0.322, 9.888], [8.448, 8.192, 6.516], [7.674, 5.225, 10.229], [3.669, 8.71, 12.508], [10.499, 6.681, 6.115], [5.989, 3.708, 5.392], [4.218, 3.683, 11.271], [10.39, 6.444, 10.597], [3.377, 1.341, 7.332], [9.339, 10.281, 11.024], [1.363, 6.176, 6.855], [0.371, 10.078, 10.533], [5.959, 2.256, 6.142], [5.997, 9.947, 12.566], [1.162, 3.162, 7.218], [6.44, 9.789, 7.1], [8.613, 10.347, 15.694], [0.997, 7.268, 9.784], [0.522, 8.803, 9.524], [8.837, 1.728, 7.363], [5.156, 6.067, 6.023], [8.263, 9.516, 8.919], [6.666, 4.734, 7.762], [5.213, 7.354, 9.22], [2.728, 7.388, 12.238], [4.788, 8.552, 5.476], [5.607, 2.115, 12.414], [4.893, 5.997, 10.096], [4.737, 2.256, 7.242], [7.026, 0.804, 10.702], [1.644, 3.34, 8.774], [6.424, 5.077, 6.168], [6.654, 0.924, 12.276], [7.958, 1.346, 13.209], [2.372, 2.213, 11.192], [0.723, 5.572, 15.044], [8.926, 6.031, 8.033], [8.643, 1.626, 8.97], [3.774, 10.405, 6.748], [3.994, 2.076, 11.838], [0.712, 4.025, 15.511], [4.245, 7.67, 7.98], [7.83, 5.786, 5.668], [5.159, 8.603, 10.296], [1.404, 4.589, 6.532], [5.904, 5.969, 15.442], [3.562, 2.937, 15.609], [8.938, 6.659, 6.523], [8.978, 0.225, 6.751], [3.971, 3.692, 16.966], [2.813, 1.052, 8.83], [2.332, 7.366, 10.681], [1.856, 1.989, 9.706], [3.524, 1.372, 16.012], [4.639, 5.198, 11.497], [2.097, 3.355, 15.015], [8.029, 9.513, 7.308], [9.492, 1.925, 18.785], [9.401, 1.417, 23.931], [4.153, 9.25, 22.83], [0.654, 7.811, 24.355], [5.902, 1.415, 23.932], [2.058, 0.316, 16.783], [9.401, 6.666, 23.93], [4.077, 9.527, 20.665], [2.403, 8.134, 22.538], [7.651, 9.253, 22.834], [2.402, 6.663, 23.927], [4.244, 4.306, 20.686], [0.649, 5.37, 24.297], [0.652, 4.0, 22.829], [0.664, 3.219, 18.934], [7.647, 5.373, 24.304], [2.436, 0.516, 20.157], [0.646, 6.795, 20.526], [7.653, 2.565, 24.358], [7.397, 3.886, 14.326], [5.902, 2.886, 22.542], [2.217, 1.829, 18.483], [7.653, 7.814, 24.358], [4.151, 7.811, 24.356], [7.65, 4.003, 22.832], [2.279, 7.386, 18.817], [7.68, 8.411, 18.973], [5.838, 0.512, 20.208], [0.192, 1.199, 16.621], [2.402, 2.883, 22.537], [4.15, 2.562, 24.356], [4.17, 8.377, 18.931], [7.647, 0.124, 24.306], [9.39, 0.164, 22.347], [4.563, 8.183, 16.606], [7.804, 9.505, 20.682], [0.654, 2.562, 24.355], [2.397, 0.159, 22.345], [2.418, 5.792, 20.297], [7.571, 6.84, 20.267], [5.856, 6.888, 18.337], [4.178, 3.146, 18.853], [0.62, 9.445, 20.388], [9.925, 3.316, 14.72], [7.999, 2.185, 16.927], [0.652, 9.25, 22.83], [9.401, 8.138, 22.542], [5.897, 0.162, 22.346], [0.649, 0.12, 24.299], [4.152, 4.0, 22.829], [2.398, 5.409, 22.345], [9.557, 7.436, 18.794], [7.636, 1.58, 20.465], [5.902, 6.663, 23.931], [5.896, 5.412, 22.344], [5.907, 5.583, 20.251], [9.39, 3.471, 11.976], [3.59, 6.028, 12.44], [4.152, 0.12, 24.302], [4.24, 6.844, 20.309], [5.903, 8.136, 22.543], [4.066, 1.615, 20.406], [9.39, 5.413, 22.345], [7.616, 3.042, 18.977], [9.391, 0.519, 20.265], [9.402, 2.887, 22.542], [2.402, 1.414, 23.929], [9.382, 5.734, 20.26], [4.152, 5.369, 24.3], [4.694, 3.579, 14.57], [7.596, 4.283, 20.735], [2.418, 4.39, 18.958], [0.575, 1.006, 9.798], [0.164, 1.417, 13.141], [5.858, 1.837, 18.699], [5.932, 9.466, 18.856], [5.978, 4.318, 18.716], [5.998, 4.612, 14.159], [8.507, 8.66, 15.323], [5.873, 7.197, 16.63], [8.775, 10.126, 18.394], [0.693, 1.513, 20.521], [9.211, 4.444, 18.799], [1.764, 10.025, 14.991], [3.374, 1.67, 13.351], [4.133, 0.49, 11.141], [9.112, 5.369, 11.503], [9.076, 0.93, 17.078], [1.326, 9.791, 11.794], [0.55, 4.304, 20.698], [9.368, 2.414, 13.336], [9.415, 6.196, 13.222], [1.94, 0.388, 13.269], [0.757, 9.163, 17.735], [1.438, 7.325, 13.227], [3.038, 9.962, 18.398], [7.477, 8.049, 16.743], [0.546, 3.871, 17.069], [0.66, 8.182, 19.068]]}, "run_times": ["melt and quench of 2 cells with the learned potential PET-MAD, 64 runs (171 atoms): 2,137 to 6,844 s each on 4 vCPUs (AMD EPYC, Intel Xeon).", "r²SCAN relaxation, 128 runs (171 atoms): 112 to 1,856 s each on 16 vCPUs (AMD EPYC, Intel Xeon).", "HSE06 single point, 4 runs (171 atoms): 634 to 1,281 s each on 16 vCPUs (AMD EPYC, Intel Xeon)."]}